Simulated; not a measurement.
{"formula": "Mn(HSO4)2·H2O", "space_group": "P2_1/c", "property": "band gap and magnetic moments under pressure", "method": {"name": "r²SCAN+U+rVV10 (U = 1.7 eV on Mn), from cells of slightly less and more volume with the shape and atoms relaxed, at 0 K", "program": "dft", "known_error": "In our tests of r²SCAN on nine mostly stiff crystals without moments, the gap's dE/d ln V was on average 1.0 eV from the measured one and its dE/dP 7 meV per GPa, though a soft crystal's error per GPa can be many times that, and those tests say nothing of a magnet's slopes."}, "notes": ["Its molecules, chains or layers are only weakly bound to one another, so the modulus, and any slope per GPa, is rough.", "The remaining notes are on the crystal's structure and ground state.", "In our tests on oxides of divalent Mn or Ni, the gap in r²SCAN with a U was mostly too narrow, by up to 1.8 eV.", "r²SCAN+U+rVV10 can choose the wrong magnetic order, or give one to a crystal that really has none."], "caution": "The crystal's structure or ground state is in some doubt; see the notes after the results.", "values": {"gap_slope_with_pressure_meV_per_GPa": 43.0, "gap_slope_with_log_volume_eV": -1.25, "least_direct_gap_slope_with_log_volume_eV": -1.02, "log_moment_slope_with_log_volume": 0.01, "hydrostatic_bulk_modulus_GPa": 29.1}, "structure": {"cell": {"a": 8.571, "b": 4.964, "c": 16.204, "beta": 110.28}, "sites": [["Mn", "4e", 0.2421, 0.2517, 0.4895], ["H", "4e", 0.1583, 0.0638, 0.7366], ["H", "4e", 0.1935, 0.615, 0.7451], ["H", "4e", 0.3087, 0.7227, 0.3245], ["H", "4e", 0.4151, 0.7361, 0.2253], ["S", "4e", -0.0031, 0.7436, 0.8835], ["S", "4e", 0.4721, 0.7399, 0.1063], ["O", "4e", 0.0308, 0.0292, 0.9013], ["O", "4e", 0.0965, 0.2395, 0.7189], ["O", "4e", 0.1162, 0.1273, 0.577], ["O", "4e", 0.1486, 0.584, 0.9011], ["O", "4e", 0.2609, 0.7222, 0.2605], ["O", "4e", 0.3168, 0.6132, 0.5667], ["O", "4e", 0.385, 0.132, 0.9074], ["O", "4e", 0.4571, 0.0447, 0.5808], ["O", "4e", 0.4829, 0.247, 0.7923]], "relaxed_in": "r²SCAN+U+rVV10 (U = 1.7 eV on Mn)", "starting_structure": "a calculated one from the Materials Project"}, "ground_state": {"method": "r²SCAN+U+rVV10", "program": "dft", "energy_above_hull_meV_per_atom": 0, "band_gap_eV": 5.01, "magnetic_order": "antiferromagnetic", "kind_of_order_is_decided_in_this_method": false}, "notes_on_the_results": {"notes": ["With 2% less and more volume (steps of 0.02 in ln V), and the shape and atoms relaxed, in the same magnetic order, the pressure changes by +0.63 and −0.54 GPa, which is a bulk modulus of 29.1 GPa. Each 1% of volume changes a by 0.33%, b by 0.24% and c by 0.39%, and the angles too.", "The r²SCAN+U+rVV10 gap changes by +24 meV when squeezed and by −26 meV when stretched, so dE/d ln V is −1.25 eV and dE/dP is 43.0 meV per GPa.", "The least direct gap changes by +21 meV when squeezed and by −20 meV when stretched, so its dE/d ln V is −1.02 eV and its dE/dP is 34.9 meV per GPa.", "The integral of the spin density's size, which is 0.31 μB per atom, changes by −0.01% when squeezed and by +0.01% when stretched, so d ln m/d ln V is 0.01.", "The remaining notes are on the crystal's structure and ground state.", "The magnetic order is undecided, since the lowest states are too close to rank with confidence.", "The gap depends on the order: in r²SCAN+U+rVV10 and on the same k-points, another state, with a net moment of 2.5 μB per formula unit, has a gap that is 0.17 eV narrower."]}, "run_times": {"this_property": ["r²SCAN+U+rVV10 relaxation in a fixed cell, 9 runs (64 atoms, 70 k-points, spin-polarised): from 63 s (1 step) to 7.0 min (7 steps) on 16 vCPUs, summing to 25 min.", "r²SCAN+U+rVV10 single point with band energies, 3 runs (64 atoms, 70 k-points, bands at 32 k-points, spin-polarised): 59 to 62 s each on 16 vCPUs (AMD EPYC), summing to 3.0 min.", "Together these used 7.4 vCPU-hours."]}}